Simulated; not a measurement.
{"formula": "C10H11NO2S", "space_group": "P-1", "property": "band gap", "method": {"name": "HSE06, without phonons or spin–orbit coupling, but for the values that name the coupling", "program": "dft", "known_error": ""}, "notes": ["HSE06's band edges were sought on its k-mesh, at points where the ground state's bands lie at or near their edges, and where its own levels pointed to a narrower gap. So a place that symmetry doesn't fix is usually taken from those bands, and is only rough.", "Coordinates of k are in the reciprocal axes of the conventional cell."], "values": {"band_gap_eV": 3.4, "gap_type": "indirect", "valence_top_at": "zone-boundary point k = (0, 0.5, −0.5)", "conduction_bottom_at": "zone-boundary point k = (0.5, 0, 0)", "least_direct_gap_eV": 3.54, "least_direct_gap_at": "near k = (−0.48, 0.22, 0.61)", "band_gap_with_spin_orbit_eV": 3.4}, "structure": {"cell": {"a": 5.477, "b": 7.733, "c": 11.869, "alpha": 98.2, "beta": 102.45, "gamma": 99.01}, "sites": [["C", "2i", 0.005, 0.2467, 0.4905], ["C", "2i", 0.0414, 0.841, 0.6336], ["C", "2i", 0.1088, 0.4295, 0.7234], ["C", "2i", 0.1216, 0.6915, 0.3275], ["C", "2i", 0.1729, 0.7805, 0.4419], ["C", "2i", 0.2351, 0.3649, 0.5426], ["C", "2i", 0.2718, 0.1748, 0.0632], ["C", "2i", 0.2918, 0.9643, 0.6904], ["C", "2i", 0.2896, 0.4568, 0.6567], ["C", "2i", 0.3295, 0.6332, 0.9139], ["H", "2i", -0.0024, 0.4649, 0.8785], ["H", "2i", 0.1532, 0.1467, 0.1235], ["H", "2i", 0.1768, 0.2366, 0.9937], ["H", "2i", 0.2613, 0.7137, 0.2763], ["H", "2i", 0.2999, 0.0122, 0.7822], ["H", "2i", 0.3103, 0.0788, 0.6461], ["H", "2i", 0.3543, 0.8706, 0.479], ["H", "2i", 0.328, 0.0542, 0.0263], ["H", "2i", 0.3727, 0.3837, 0.4901], ["H", "2i", 0.4528, 0.8989, 0.6841], ["H", "2i", 0.469, 0.5485, 0.6927], ["O", "2i", 0.1226, 0.1872, 0.3119], ["O", "2i", 0.4934, 0.2987, 0.1355], ["N", "2i", 0.138, 0.5115, 0.8394], ["S", "2i", 0.3333, 0.6916, 0.0556]], "relaxed_in": "r²SCAN+rVV10", "starting_structure": "a measured one from the Crystallography Open Database"}, "ground_state": {"method": "r²SCAN+rVV10", "program": "dft", "energy_above_hull_meV_per_atom": 191, "band_gap_eV": 2.69, "magnetic_order": "none"}, "notes_on_the_results": {"notes": ["Spin–orbit coupling doesn't change the gap in r²SCAN on this structure, and so is taken not to change HSE06's."]}, "run_times": {"this_property": ["HSE06 single point with band energies (50 atoms, 24 k-points, bands at 6 k-points): 50 s on 32 vCPUs (Intel Xeon).", "r²SCAN single point, 2 runs (50 atoms): 3 s (24 k-points) and 24 s (96 k-points) on 16 vCPUs.", "r²SCAN single point with band energies, 3 runs (50 atoms, 24 k-points): from 8 s (bands at 74 k-points) to 11 s (bands at 109 k-points) on 16 vCPUs, summing to 27 s.", "r²SCAN+SOC single point with band energies (50 atoms, 24 k-points, with a search for the band edges over many further k-points): 17 s on 16 vCPUs (AMD EPYC).", "Together these used 46 vCPU-minutes.", "Of these, the runs added for a study of the band edges with spin–orbit coupling (methods run: r²SCAN, r²SCAN+SOC) used 19 vCPU-minutes.", "A calculation may also rest on runs that weren't added for it."]}}